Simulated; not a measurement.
{"formula": "LaRh6GeAs3", "space_group": "P-6m2", "property": "electric field gradients and quadrupole couplings", "method": {"name": "r²SCAN", "program": "dft", "known_error": "In our tests on 74 crystals, 83 quadrupole couplings of various elements lay typically 10% from the measured ones, and within 25% four times in five, though small ones can be far off."}, "notes": ["The gradients are for atoms at rest. Vzz is the tensor's principal value of largest size. A coupling is the size of eQVzz/h, for the isotope's tabulated quadrupole moment Q (Stone, IAEA, INDC(NDS)-0833, 2021). A site's number counts its element's sites in the structure's order."], "caution": "Some of these results are doubtful; see the notes after them.", "values": {"sites": {"La": {"Vzz_1e21_V_per_m2": -3.98, "asymmetry": 0.0, "isotope": "139La", "quadrupole_coupling_size_MHz": 19.8, "highest_NQR_line_MHz": 4.25}, "Rh1": {"Vzz_1e21_V_per_m2": -3.52, "asymmetry": 0.14}, "Rh2": {"Vzz_1e21_V_per_m2": 1.52, "asymmetry": 0.18}, "Ge": {"Vzz_1e21_V_per_m2": -0.58, "asymmetry": 0.0, "isotope": "73Ge", "quadrupole_coupling_size_MHz": 2.76, "highest_NQR_line_MHz": 0.461}, "As": {"Vzz_1e21_V_per_m2": 4.91, "asymmetry": 0.59, "Vzz_axis": "at right angles to c", "isotope": "75As", "quadrupole_coupling_size_MHz": 36.9, "highest_NQR_line_MHz": 19.5}}}, "structure": {"cell": {"a": 7.211, "c": 3.873}, "sites": [["La", "1a", 0, 0, 0], ["Rh", "3j", 0.5347, 0.4653, 0], ["Rh", "3k", 0.2005, 0.7995, 0.5], ["Ge", "1c", "1/3", "2/3", 0], ["As", "3k", 0.8069, 0.1931, 0.5]], "relaxed_in": "r²SCAN", "starting_structure": "a calculated one from the Open Quantum Materials Database"}, "ground_state": {"method": "r²SCAN", "program": "dft", "energy_above_hull_meV_per_atom": 0, "magnetic_order": "none"}, "notes_on_the_results": {"notes": ["By Löwdin's projections, As's p orbital along the axis of Vzz holds 1.09 electrons, and the two across it 1.18 each on average. These counts move charge from anions to cations, so they compare only between sites with like neighbours, and to about 0.03 electron. In our tests an imbalance of under 0.2 electron followed the gradient poorly.", "At La, Rh1, Rh2 and Ge, a coarser mesh of k-points may change the gradient by up to a quarter, or by 0.04 × 10²¹ V/m² where it is small."]}, "run_times": {"this_property": ["r²SCAN single point with electric field gradients (11 atoms, 1,377 k-points): 19 s on 16 vCPUs (AMD EPYC).", "r²SCAN single point with electric field gradients (11 atoms, 637 k-points): 36 s on 4 vCPUs (AMD EPYC).", "r²SCAN single point (11 atoms, 637 k-points): 49 s on 4 vCPUs (AMD EPYC).", "Together these used 11 vCPU-minutes."]}}